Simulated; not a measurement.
{"formula": "Na2BeTe2", "space_group": "Ibam", "property": "electric field gradients and quadrupole couplings", "method": {"name": "r²SCAN+rVV10", "program": "dft", "known_error": "In our tests on 74 crystals, 83 quadrupole couplings of various elements lay typically 10% from the measured ones, and within 25% four times in five, though small ones can be far off."}, "notes": ["The gradients are for atoms at rest. Vzz is the tensor's principal value of largest size. A coupling is the size of eQVzz/h, for the isotope's tabulated quadrupole moment Q (Stone, IAEA, INDC(NDS)-0833, 2021).", "Spin–orbit coupling is left out, which can move the gradients at and beside Te. In our tests it moved some heavy elements' by next to nothing, and Bi's in Bi₂Se₃ by over half.", "The remaining notes are on the crystal's structure and ground state.", "The gap in r²SCAN+rVV10 is typically 20 to 30% too narrow, by our tests.", "With spin–orbit coupling a gap in r²SCAN+rVV10 is usually too narrow, so it needn't be nearer the real one than the gap without."], "caution": "Some of these results are doubtful; see the notes after them.", "structure": {"cell": {"a": 6.564, "b": 12.555, "c": 6.313}, "sites": [["Na", "8j", 0.1814, 0.3617, 0], ["Be", "4a", 0, 0, 0.25], ["Te", "8j", 0.2014, 0.1118, 0]], "relaxed_in": "r²SCAN+rVV10", "starting_structure": "a calculated one, made by putting other elements into a structure from the Materials Project or the Crystallography Open Database and relaxing it with the learned potential PET-OMat"}, "values": {"sites": {"Na": {"Vzz_1e21_V_per_m2": 0.41, "asymmetry": 0.98, "isotope": "23Na", "quadrupole_coupling_size_MHz": 1.03, "highest_NQR_line_MHz": 0.589}, "Be": {"Vzz_1e21_V_per_m2": 0.045, "asymmetry": 0.73, "isotope": "9Be", "quadrupole_coupling_size_MHz": 0.057, "highest_NQR_line_MHz": 0.031}, "Te": {"Vzz_1e21_V_per_m2": -17.6, "asymmetry": 0.0}}}, "ground_state": {"method": "r²SCAN+rVV10", "program": "dft", "energy_above_hull_meV_per_atom": 14, "magnetic_order": "none"}, "notes_on_the_results": {"notes": ["Where the asymmetry is near 1, Vzz's sign and axis say little."]}, "run_times": {"this_property": ["r²SCAN+rVV10 single point with electric field gradients (10 atoms, 147 k-points): 21 s on 4 vCPUs (Intel Xeon)."]}}